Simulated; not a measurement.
{"formula": "Ir2Sn3", "space_group": "C2/c", "property": "electric field gradients and quadrupole couplings", "method": {"name": "r²SCAN", "program": "dft", "known_error": "These runs use's own PAW data, which differ from the ground state's."}, "notes": ["The gradients are for atoms at rest. Vzz is the tensor's principal value of largest size. A coupling is the size of eQVzz/h, for the isotope's tabulated quadrupole moment Q (Stone, IAEA, INDC(NDS)-0833, 2021). A site's number counts its element's sites in the structure's order.", "Spin–orbit coupling is left out, which can move the gradients at and beside Ir and Sn. In our tests it moved some heavy elements' by next to nothing, and Bi's in Bi₂Se₃ by over half."], "caution": "Some of these results are doubtful; see the notes after them.", "structure": {"cell": {"a": 11.915, "b": 6.108, "c": 7.192, "beta": 123.71}, "sites": [["Ir", "8f", 0.0723, 0.234, 0.4964], ["Sn", "4e", 0, 0.6019, 0.25], ["Sn", "8f", 0.1849, 0.0933, 0.2755]], "relaxed_in": "r²SCAN", "starting_structure": "a calculated one from the Alexandria database"}, "values": {"sites": {"Ir": {"Vzz_1e21_V_per_m2": 16.3, "asymmetry": 0.78, "Vzz_axis": "along b", "isotope": "191Ir", "quadrupole_coupling_size_MHz": 322, "highest_NQR_line_MHz": 177}, "Sn1": {"Vzz_1e21_V_per_m2": 32.5, "asymmetry": 0.58}, "Sn2": {"Vzz_1e21_V_per_m2": 32.5, "asymmetry": 0.61}}}, "ground_state": {"method": "r²SCAN", "program": "dft", "energy_above_hull_meV_per_atom": 42, "magnetic_order": "none"}, "notes_on_the_results": {"notes": ["By Löwdin's projections in the DFT code, Ir's d orbitals hold 8.20 electrons, and dxy + dx²−y² − (dxz + dyz)/2 − dz² is −0.03, with z along the axis of Vzz. These counts move charge from anions to cations, so they compare only between sites with like neighbours, and to about 0.03 electron. A positive imbalance makes Vzz more positive, but uneven p orbitals, which aren't counted, often outweigh it.", "The gradient at Ir is less sure than the known error says.", "At Sn1 and Sn2, a coarser mesh of k-points may change the gradient by up to a quarter, or by 0.04 × 10²¹ V/m² where it is small.", "The remaining notes are on the crystal's structure and ground state.", "Another structure of this formula, one from Alexandria in space group P6_3/mmc, lies 21 meV per atom below the crystal."]}, "run_times": {"this_property": ["r²SCAN single point with electric field gradients (10 atoms, 1,944 k-points): 2.3 min on 16 vCPUs (Intel Xeon).", "r²SCAN single point with electric field gradients on a coarser k-mesh as a check (10 atoms, 864 k-points): 2.3 min on 4 vCPUs (Intel Xeon).", "r²SCAN single point (10 atoms, 384 k-points): 13 s on 16 vCPUs (AMD EPYC).", "Together these used 49 vCPU-minutes."]}}